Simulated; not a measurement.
{"material": "amorphous In₂₀As₈Te₇₂", "family": "infrared chalcogenide glasses", "design": {"base": "Te", "second": "As", "second_percent": 8, "third": "In", "third_percent": 20, "fourth": null, "fourth_percent": 0}, "nominal_atomic_percent": {"As": 8.0, "In": 20.0, "Te": 72.0}, "method": "One cell of this glass, which learned potentials quenched from the melt and DFT then relaxed. One cell's values scatter about the glass's. The melts were cooled under a load, which was chosen to bring six trial glasses near their measured densities. So fast a quench leaves more disorder than a real glass has, and the composition may really crystallise or unmix. VASP then calculated the cells in r²SCAN+rVV10 at one k-point, without spin. A learned potential proposes how the ions follow a strain or a field, and directions in which it slides are pinned. That can leave one cell's modulus a fifth too high. The moduli are Voigt's averages, an upper bound. Neighbours are counted within 0.4 Å of the sum of their covalent radii but not across four-membered rings, and their means are over the atoms. The mean bond length averages each kind of bond's median. The formation energy is from the elements' crystals and molecules, with no correction. The electrons' responses are plain r²SCAN's. The spectrum is of independent electrons on a finer mesh, with the empty bands raised by HSE06's shift. Tauc's line is fitted where α is 100,000 to 400,000 per cm. The index is at 1550 nm, from that spectrum alone. The index leaves out the defects' absorption, below the Tauc gap or under 0.25 eV in r²SCAN. A nearly gapless cell's index can be a fifth from the others'.", "check_against_measurements": {"summary": "Against measurements on chalcogenide films and glasses, this method's mean error, and its root-mean-square error in a change, were: density 3% low and 4% (32 cases, and 1 with no value); Young's modulus 14% low and 20% (32 cases); index 7% high and 11% (18 cases); dielectric constant κ 4% high and 24% (8 cases, and 2 with no value); Tauc gap 22% low and 29% (27 cases). Over amorphous materials of all sorts, they were 1% high and 2% for 50 bond lengths, and 1% high and 13% for 53 coordination numbers. Between like materials the Tauc gap did no better than predicting no change. There were too few cases to judge dielectric constant κ. No formation energy or thermal conductivity was compared.", "properties": {"density": {"bar": "met", "least_change_taken_as_resolved": "10%"}, "Young's modulus": {"bar": "missed, with an error in a change of 20%, against a bar of 13% and 44% for predicting no change", "least_change_taken_as_resolved": "22%"}, "refractive index": {"bar": "missed, with an error in a change of 11%, against a bar of 3.5% and 22% for predicting no change", "least_change_taken_as_resolved": "13%"}, "mean bond length": {"bar": "missed, with an error in a change of 2.7% among films, against a bar of 2% and 22% for predicting no change", "least_change_taken_as_resolved": "4%"}, "mean coordination number": {"bar": "missed, with an error in a change of 13% (15% among films), against a bar of 10% and 69% for predicting no change", "least_change_taken_as_resolved": "17%"}}, "failed": {"Tauc gap, between like materials": "an error in a change of 29%, against a bar of 9% and 24% for predicting no change"}}, "atoms_in_the_cell": {"As": 8, "In": 20, "Te": 72}, "density_g_per_cm3": 5.736, "youngs_modulus_gpa": 22.714, "mean_coordination": 2.82, "mean_bond_length_angstrom": 2.817, "formation_energy_ev_per_atom": -0.11, "static_dielectric_constant": 28.908, "refractive_index": 4.231, "tauc_gap_ev": 0.755, "bulk_modulus_gpa": 18.656, "shear_modulus_gpa": 8.756, "electronic_dielectric_constant": 14.764, "hse06_gap_between_levels_at_gamma_ev": 0.885, "failures": [], "structure_from_the_learned_potential": {"cubic_cell_side_angstrom": 14.999, "positions_angstrom": {"As": [[12.612, 9.764, 0.221], [2.151, 9.898, 3.04], [11.076, 2.994, 11.481], [6.697, 14.341, 10.204], [11.241, 3.595, 9.023], [3.716, 8.514, 9.194], [9.704, 14.771, 8.002], [1.981, 10.265, 8.752]], "In": [[14.684, 2.441, 2.919], [9.212, 9.437, 13.203], [8.953, 10.875, 8.215], [3.986, 3.892, 0.625], [1.732, 1.463, 13.201], [6.904, 3.657, 6.791], [5.129, 14.401, 13.441], [2.34, 4.747, 8.683], [0.01, 6.424, 1.24], [7.976, 2.161, 14.793], [13.873, 14.334, 14.739], [1.687, 1.581, 7.0], [12.379, 5.8, 3.915], [12.686, 12.301, 7.62], [2.646, 13.287, 5.311], [4.493, 6.955, 12.417], [10.502, 6.723, 7.334], [9.752, 12.786, 0.956], [2.666, 13.229, 11.317], [10.811, 1.598, 2.443]], "Te": [[2.723, 8.088, 14.829], [5.028, 3.847, 9.069], [4.511, 13.543, 3.221], [5.899, 7.669, 1.528], [11.642, 4.346, 1.529], [10.682, 1.561, 14.387], [3.983, 14.794, 7.382], [5.067, 9.738, 12.38], [5.04, 1.356, 5.263], [10.859, 2.441, 5.224], [0.315, 11.718, 2.762], [6.196, 6.255, 10.049], [2.038, 4.159, 13.594], [7.45, 9.131, 11.023], [0.065, 7.646, 13.725], [3.931, 7.486, 6.759], [12.896, 5.589, 8.274], [1.544, 6.044, 6.254], [2.794, 6.276, 2.008], [3.918, 11.977, 9.185], [8.363, 1.418, 5.775], [3.75, 0.842, 11.361], [13.134, 9.436, 10.119], [13.925, 8.005, 3.161], [5.453, 1.227, 0.572], [6.041, 3.713, 3.062], [2.132, 6.863, 10.581], [8.87, 4.763, 8.631], [10.776, 12.769, 9.622], [11.379, 10.937, 2.223], [3.313, 12.293, 13.868], [12.066, 1.284, 8.189], [14.307, 8.349, 7.818], [14.146, 0.833, 12.33], [10.205, 7.454, 14.967], [9.442, 4.845, 12.353], [8.36, 8.996, 1.832], [14.758, 11.53, 14.99], [0.891, 10.139, 11.175], [7.308, 12.298, 4.409], [12.125, 6.857, 12.703], [13.232, 0.05, 2.4], [0.193, 14.733, 5.504], [9.956, 6.925, 4.675], [7.19, 13.104, 7.939], [4.397, 10.967, 2.157], [6.176, 5.699, 4.967], [6.181, 5.715, 14.395], [1.933, 14.873, 0.528], [5.985, 9.888, 4.933], [7.629, 11.116, 14.939], [2.376, 1.892, 2.527], [8.615, 14.788, 2.466], [1.827, 10.639, 5.545], [8.494, 1.193, 9.914], [0.641, 2.66, 9.289], [12.882, 9.966, 6.074], [11.705, 10.804, 12.899], [6.995, 8.786, 7.311], [14.87, 12.867, 11.25], [14.239, 3.827, 0.472], [7.106, 3.307, 12.353], [0.033, 13.628, 8.314], [7.601, 13.441, 12.579], [10.377, 8.685, 9.374], [13.954, 3.811, 5.205], [9.762, 11.044, 5.4], [8.43, 4.209, 1.744], [11.194, 13.424, 5.412], [3.05, 3.492, 5.356], [13.203, 4.357, 12.126], [11.092, 13.839, 13.687]]}}, "structure_relaxed_by_dft": {"cubic_cell_side_angstrom": 15.18, "positions_angstrom": {"As": [[12.728, 9.751, 0.139], [1.966, 10.084, 3.152], [11.166, 2.927, 11.415], [6.688, 14.57, 10.328], [11.419, 3.723, 9.001], [3.869, 8.598, 9.363], [9.509, 14.813, 7.837], [2.101, 10.378, 8.908]], "In": [[14.869, 2.581, 3.006], [9.366, 9.534, 13.332], [9.087, 11.044, 8.21], [4.096, 3.98, 0.715], [1.815, 1.466, 13.471], [6.98, 3.943, 6.912], [5.191, 14.476, 13.678], [2.429, 4.837, 8.867], [0.067, 6.492, 1.178], [7.976, 2.051, 14.892], [14.069, 14.568, 15.047], [1.716, 1.731, 7.128], [12.548, 5.917, 3.907], [12.852, 12.456, 7.614], [2.551, 13.428, 5.444], [4.673, 7.064, 12.604], [10.73, 6.943, 7.405], [9.913, 12.838, 1.028], [2.7, 13.392, 11.539], [10.859, 1.601, 2.34]], "Te": [[2.806, 8.236, 14.974], [5.16, 3.974, 9.213], [4.52, 13.648, 3.411], [6.12, 7.703, 1.519], [11.833, 4.355, 1.575], [10.733, 1.478, 14.559], [3.881, 14.965, 7.503], [5.26, 9.842, 12.574], [5.017, 1.219, 5.331], [10.772, 2.681, 5.385], [0.16, 11.936, 2.814], [6.358, 6.407, 10.216], [2.111, 4.184, 13.854], [7.586, 9.25, 11.163], [0.148, 7.716, 13.833], [4.082, 7.54, 6.932], [13.133, 5.802, 8.404], [1.658, 6.131, 6.404], [2.835, 6.486, 2.0], [3.972, 12.154, 9.385], [8.181, 1.648, 5.72], [3.827, 0.824, 11.596], [13.264, 9.619, 10.288], [14.03, 8.107, 3.007], [5.503, 1.121, 0.66], [6.108, 3.683, 3.1], [2.281, 6.981, 10.763], [9.06, 4.942, 8.704], [10.835, 13.066, 9.523], [11.428, 10.773, 2.193], [3.291, 12.433, 14.082], [11.96, 1.462, 7.633], [14.504, 8.499, 8.014], [14.392, 0.821, 12.577], [10.595, 7.479, 14.894], [9.471, 4.662, 12.422], [8.611, 9.032, 1.838], [14.824, 11.718, 0.084], [0.901, 10.304, 11.272], [7.341, 12.44, 4.572], [12.375, 6.893, 12.613], [13.36, 0.179, 2.524], [0.144, 15.028, 5.697], [10.099, 6.964, 4.734], [7.175, 13.293, 8.016], [4.27, 11.068, 2.319], [6.246, 5.784, 4.884], [6.292, 5.773, 14.619], [1.929, 15.104, 0.682], [6.0, 9.999, 5.008], [7.793, 11.106, 0.012], [2.38, 1.92, 2.67], [8.824, 14.797, 2.672], [1.792, 10.758, 5.679], [8.568, 1.144, 9.817], [0.677, 2.763, 9.458], [13.022, 10.014, 6.218], [11.843, 10.971, 13.068], [7.163, 8.976, 7.378], [15.086, 13.024, 11.452], [14.434, 3.871, 0.481], [7.165, 3.128, 12.41], [15.146, 13.866, 8.384], [7.59, 13.498, 12.574], [10.503, 8.874, 9.478], [14.139, 4.014, 5.266], [9.879, 11.21, 5.39], [8.563, 3.999, 1.796], [11.577, 13.42, 5.233], [3.189, 3.592, 5.55], [13.186, 4.229, 12.417], [11.245, 13.94, 13.948]]}}, "run_times": ["melt and quench on a learned NEP in LAMMPS, and an anneal on PET-MAD-S 1.6, 6 runs (100 atoms): 809 to 881 s each on 4 vCPUs (AMD EPYC).", "r²SCAN+rVV10 relaxation in VASP, 6 runs (100 atoms): 652 to 1,011 s each on 16 vCPUs (AMD EPYC).", "r²SCAN response to a field in VASP, with no result, 2 runs: 69 to 5,965 s each on 16 vCPUs (AMD EPYC).", "r²SCAN+rVV10 elastic constants in VASP, 6 runs (100 atoms): 813 to 1,135 s each on 16 vCPUs (AMD EPYC, Intel Xeon).", "HSE06 levels in VASP, 4 runs (100 atoms): 190 to 252 s each on 16 vCPUs (AMD EPYC, Intel Xeon).", "r²SCAN optical spectrum in VASP, 4 runs (100 atoms): 501 to 731 s each on 16 vCPUs (AMD EPYC, Intel Xeon).", "r²SCAN response to a field in VASP, 2 runs (100 atoms): 1,315 to 3,164 s each on 16 vCPUs (Intel Xeon).", "r²SCAN+rVV10 force constants in VASP, 2 runs (100 atoms): 789 to 974 s each on 16 vCPUs (Intel Xeon)."]}